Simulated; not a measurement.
{"formula": "CuAs2O6", "space_group": "C2/c", "property": "altermagnetism and spin splitting", "method": {"name": "r²SCAN+U (U = 3 eV on Cu)", "program": "dft", "known_error": "Its classing of a given order agreed with a second analysis for all 137 antiferromagnets in our tests, so it is as sure as the calculated order and structure."}, "notes": ["The remaining notes are on the crystal's structure and ground state.", "In our tests on ten oxides and oxychlorides of divalent Cu, the gap in r²SCAN with a U missed measured ones by 0.4 eV on average, and was from 1.0 too narrow to 0.4 too wide.", "r²SCAN+U can choose the wrong magnetic order, or give one to a crystal that really has none."], "caution": "The crystal's structure or ground state is in some doubt; see the notes after the results.", "structure": {"cell": {"a": 10.379, "b": 8.989, "c": 5.271, "beta": 111.04}, "sites": [["Cu", "4e", 0, 0.1021, 0.25], ["As", "8f", 0.2182, 0.4011, 0.2535], ["O", "8f", 0.1105, 0.0798, 0.633], ["O", "8f", 0.1441, 0.4969, 0.4551], ["O", "8f", 0.1558, 0.2323, 0.1981]], "relaxed_in": "r²SCAN+U (U = 3 eV on Cu)", "starting_structure": "a calculated one from the Alexandria database"}, "values": {"is_altermagnet": false, "largest_spin_moment_within_a_sphere_μB": 0.77}, "ground_state": {"method": "r²SCAN+U", "program": "dft", "energy_above_hull_meV_per_atom": 30, "magnetic_order": "antiferromagnetic"}, "notes_on_the_results": {"notes": ["In the calculated order, spins are opposed in all of the Cu–Cu pairs at 3.21 Å. The real crystal's pattern can be another.", "It isn't an altermagnet, since an inversion takes one spin's atoms to the other's, which makes the two spins' bands the same at every k-point. None of the orders that were searched is one.", "The remaining notes are on the crystal's structure and ground state.", "The crystal lies 30 meV per atom above another structure of this formula, one from Alexandria in space group C2/m."]}}